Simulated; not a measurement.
{"formula": "Ba3Mg2Au4Zn2", "space_group": "P-3m1", "property": "orbital make-up of the electronic states", "method": {"name": "r²SCAN, with Löwdin's projections of the states", "program": "our DFT code", "known_error": "In our tests on 61 crystals, our DFT code and VASP agreed within 0.05 eV on a centre and 1 point on a share nine times in ten, but another choice of orbitals often changes a share by 10 to 60% of itself, and typically moves a centre by 0.1 eV, or by 0.3 for an early metal's d and 0.7 for a metal's p."}, "notes": ["Our DFT code projects the states on free atoms' orbitals, made orthogonal by Löwdin's method, and our own script averages over energy, so counts and shares are approximate.", "A shell's centre is the mean energy of the middle 80% of its filled states, over all its element's atoms, and its marks are the means around their 10% and 90% points. Its count includes its share of the bonds, so a formally empty shell has one too.", "In our tests against measurement (in arXiv:1505.05245 and arXiv:2007.11150), r²SCAN put the d states of Zn and Cd 1.6 to 3.2 eV too high.", "Energies are from the Fermi level, and states are counted down to −12 eV, or −17 for Ba 5p and Zn 3d. A shell may have gaps between its marks, so its centre is a mean and needn't be a level. Weight in a distant band can pull a mark far out, and the centre too.", "Densities of states are of both spins, and are converged to about 5%, except beside narrow peaks and in dips. Those at the Fermi level are averaged over about 0.1 eV, so beside a steep edge they take in its tail.", "The empty d shell of Ba is projected on for the shares, and not for the counts.", "The d shell of Ba is wide enough to take in part of the neighbours' states, so its weight at the Fermi level can be too high.", "These states are calculated without spin–orbit coupling, which would split Au 5d and Ba 5p."], "caution": "Some of these results are doubtful; see the notes after them.", "values": {"filled_shells": {"Ba 5p": {"electrons_per_atom": 6.0, "centre_eV": -14.01, "lower_mark_eV": -14.2, "upper_mark_eV": -13.9}, "Au 5d": {"electrons_per_atom": 9.8, "centre_eV": -4.79, "lower_mark_eV": -5.3, "upper_mark_eV": -4.4}, "Zn 3d": {"electrons_per_atom": 10.0, "centre_eV": -7.57, "lower_mark_eV": -7.7, "upper_mark_eV": -7.3}}, "states_at_the_fermi_level_per_eV_per_atom": 0.59, "mean_states_per_eV_per_atom_in_ranges_from_the_fermi_level": {"−1.5 to 0 eV": 0.38, "−0.3 to 0 eV": 0.53, "0 to 0.3 eV": 0.5, "0 to 1.5 eV": 0.75}, "shares_at_the_fermi_level_percent": {"Ba 5d": 43, "Au 5d": 3, "the rest": 54}, "states_at_the_fermi_level_per_eV_per_atom_of_its_element": {"Ba 5d": 0.93, "Au 5d": 0.042, "Zn 3d": 0.005}}, "structure": {"cell": {"a": 4.6, "c": 16.833}, "sites": [["Ba", "1a", 0, 0, 0], ["Ba", "2c", 0, 0, 0.2719], ["Mg", "2d", "1/3", "2/3", 0.4425], ["Au", "2d", "1/3", "2/3", 0.1349], ["Au", "2d", "1/3", "2/3", 0.6033], ["Zn", "2d", "1/3", "2/3", 0.8645]], "relaxed_in": "r²SCAN", "starting_structure": "a calculated one from the Alexandria database"}, "ground_state": {"method": "r²SCAN", "program": "our DFT code", "energy_above_hull_meV_per_atom": 49, "magnetic_order": "none"}, "notes_on_the_results": {"notes": ["Within 1.5 eV of the Fermi level the density of states, per eV and atom and averaged over about 0.1 eV, is highest (1.11) at +0.95 eV. Within 1.5 eV of the Fermi level it is lowest (0.23) at −0.55 eV.", "The rest of the states lies in shells that aren't named, such as most elements' outer s, or in no orbital, as between the atoms. At the Fermi level it is so large that the named shells are a poor description. Most metals' empty p shells aren't projected on, so their neighbours' counts and shares take in part of that weight."]}, "run_times": {"this_property": ["Our DFT code, r²SCAN single point with density of states, 2 runs (11 atoms, 243 k-points, 1,156-point k-mesh for the density of states): 24 to 25 s each on 16 vCPUs (AMD EPYC).", "Of these, the runs added for the analysis of the shells (methods run: r²SCAN) used 6.7 vCPU-minutes.", "Of these, the runs added for the analysis of the Fermi level (methods run: r²SCAN) used 6.4 vCPU-minutes.", "A calculation may also rest on runs that weren't added for it."]}}